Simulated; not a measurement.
{"formula": "Sn", "space_group": "Fm-3m", "property": "electron–phonon coupling and superconductivity", "method": {"name": "An attempt at harmonic phonons and their coupling to the electrons by linear response in r²SCAN, without spin–orbit coupling", "program": "dft", "known_error": "In our tests, several metals that have been made had an imaginary phonon in PBEsol, and of the 48 that didn't, three had one in r²SCAN."}, "notes": ["The remaining notes are on the crystal's structure and ground state.", "r²SCAN puts grey tin, the reference for Sn, about 0.1 eV per atom too far below white tin, the metal (against the real difference in Mehl et al., arXiv:2010.07168). So a metal's formation energy can be about 0.1 eV too high for each Sn atom, as our fit to measured intermetallics also finds, with a wide scatter. That changes its energy above the hull only where elemental Sn is a competing phase."], "caution": "The crystal's structure or ground state is in some doubt; see the notes after the results.", "values": {"electron_phonon_coupling_lambda": null, "superconducting_temperature_K": null}, "structure": {"cell": {"a": 4.781}, "sites": [["Sn", "4a", 0, 0, 0]], "relaxed_in": "r²SCAN", "starting_structure": "a calculated one from the Materials Project"}, "ground_state": {"method": "r²SCAN", "program": "dft", "energy_above_hull_meV_per_atom": 246, "magnetic_order": "none"}, "notes_on_the_results": {"notes": ["No value is given. In r²SCAN it has an imaginary harmonic phonon, of 6.8i meV at q = (1, 0, 0) in the reciprocal axes of the cell that is given. The crystal may distort, or be held by its atoms' own motion, or the functional may be wrong. Over the two modes of that frequency, Sn has 100% of the atoms' mean square displacement. Of the mean square motion between Sn and its nearest neighbours (Sn), 25% is along the bonds and the rest across them. The run stops at the first phonon past about 2.5i meV, so any that it hadn't reached may be more strongly imaginary.", "The remaining notes are on the crystal's structure and ground state.", "The crystal's relaxation began in space group Immm with 1 atom in the primitive cell, and ended within 0.03 Å of the higher symmetry of space group Fm-3m.", "Started from a learned potential's guess instead, DFT relaxes the crystal into another form, with space group I4/mmm and 27.22 Å³ per atom, which is 16 meV per atom lower.", "Another structure of this formula, a measured one (COD 9008568) in space group Fd-3m, lies 246 meV per atom below the crystal."]}, "run_times": {"this_property": ["r²SCAN single point (1 atom, 7×7×7 k-mesh): 5 s on 4 vCPUs (AMD EPYC).", "r²SCAN relaxation, 2 runs (1 atom, 4 steps): 7 s (15×15×15 k-mesh) and 9 s (20×20×20 k-mesh) on 4 vCPUs (AMD EPYC).", "r²SCAN DFPT electron–phonon coupling with its ground state, Boltzmann resistivity and Eliashberg equations, stopped early after an imaginary phonon (1 atom, 12×12×12 k-mesh, 4×4×4 q-mesh): 62 s on 16 vCPUs (AMD EPYC).", "Together these used 18 vCPU-minutes."]}}